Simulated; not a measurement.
{"formula": "NiZn15", "space_group": "P-6m2", "property": "Bader charges", "method": {"name": "r²SCAN, with Bader's analysis of the density", "program": "our DFT code", "known_error": "In our tests on over 100 crystals, our DFT code's and VASP's mean charges of an element differed by 0.01 e in the median, and by about 0.3 e at most, in perchlorates, where our DFT code's match a calculation with all the electrons."}, "notes": ["Sites are numbered by element in the order of the structure's list, and are given only where an element's atoms differ by 0.05 e or more.", "A Bader charge is not an oxidation state: in a salt it's usually smaller, and in an alloy it also counts how the atoms share the space.", "Our own script averages the atoms' charges, and gives any maximum of the density on a bond between two like atoms of a non-metal or metalloid to those atoms.", "Electrons between the atoms, as in an electride, count as an atom's unless the density has a maximum there."], "values": {"mean_charges_e": {"Ni": -0.3, "Zn": 0.02}, "charges_of_unlike_sites_e": {"Zn1": -0.02, "Zn2": -0.01, "Zn3": 0.06, "Zn4": -0.02, "Zn5": 0.03}, "mean_basin_volumes_Å3": {"Ni": 13.5, "Zn": 13.6}}, "structure": {"cell": {"a": 5.445, "c": 8.489}, "sites": [["Ni", "1a", 0, 0, 0], ["Zn", "1b", 0, 0, 0.5], ["Zn", "2h", "1/3", "2/3", 0.2542], ["Zn", "3j", 0.4981, 0.5019, 0], ["Zn", "3k", 0.5022, 0.4978, 0.5], ["Zn", "6n", 0.8367, 0.1633, 0.2437]], "relaxed_in": "r²SCAN", "starting_structure": "a calculated one from the Alexandria database"}, "ground_state": {"method": "r²SCAN", "program": "our DFT code", "energy_above_hull_meV_per_atom": 18, "magnetic_order": "none"}, "run_times": {"this_property": ["Our DFT code, r²SCAN single point with Bader charges (16 atoms, 1,152 k-points): 35 s on 16 vCPUs (AMD EPYC)."]}}